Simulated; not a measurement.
{"reaction": "AlH3 + H2O → AlH2(OH) + H2", "what": "Exchange of H in aluminium trihydride with H2O, in the gas", "ligands": {"OH": "hydroxo"}, "about": "Each species is calculated as one uncharged molecule in vacuum, in its lowest form found, whatever its form in a real solid, liquid or vapour. Molecules are chosen to fill series, and some have never been made.", "series": ["Exchange of H in MH3 with H2O, in the gas", "Exchange of X in AlX3 with H2O, in the gas", "Exchange of H in AlH3 with a co-reactant, in the gas"], "method": {"program": "The DFT code, in Gaussian basis sets, with all electrons and scalar relativity (X2C).", "structures": "Shapes, conformers and spins were searched with the learned potential OrbMol-v2. The lowest few of each spin were then relaxed in PBE0-D3(BJ), which also gave the harmonic vibrations. That used x2c-TZVPPall on C and H, and the energies' basis on other atoms.", "energies": "Single points on those structures, each with a search for lower electronic states, in x2c-TZVPPall (quadruple zeta from K on) with added diffuse functions, and with no counterpoise correction. Open shells are unrestricted, and so is a singlet where that lowers it. Each species has the spin that is lowest in ωB97M-V, which is the main method. ωB97M(2) is a double hybrid.", "CCSD(T)": "On restricted Hartree–Fock orbitals, in x2c-TZVPPall, plus MP2's change on going to x2c-QZVPPall with added diffuse functions. Hf to Hg instead have cc-pwCVTZ-PP and cc-pwCVQZ-PP, with core potentials. The valence is correlated, with any shells just under it, and the rest is frozen. It isn't extrapolated to a complete basis.", "thermal_terms": "An ideal gas at 1 bar, of rigid rotors with PBE0-D3(BJ)'s unscaled harmonic vibrations. The entropy of modes under about 100 cm⁻¹ is damped by Grimme's formula. Only one conformer counts, so entropies and free energies of floppy molecules are rough. All the methods share these terms, and the spin–orbit shift.", "charges_and_bond_orders": "Intrinsic charges and spin populations come from the DFT code's own form of intrinsic atomic orbitals, and bond orders are Wiberg–Mayer indices in similar orbitals.", "spin_orbit_coupling": "Only degenerate radicals' first-order lowering is counted, from their PBE0 orbitals, or for a free atom from the DFT code's built-in PBE atom."}, "check_against_measurements": "This reaction counts as unchecked, as the check had too few cases like it. On 30 measured exchange enthalpies (nearly all the mean, per ligand, of replacing all of a centre's halides, methyls or hydrides with HF or water), ωB97M-V is off by a mean of 5 kJ/mol (11%), and passes the marks that were set beforehand.", "check_of_the_search": "Of 139 random reactions that were searched again, with 2.5 times the effort and other random starts, 0 of 263 species and 2 of 32 saddles came out over 4 kJ/mol lower. The largest fall in a barrier was 41 kJ/mol (13%). The reaction enthalpies moved by a mean of 0.1 kJ/mol (0.04%). That leaves out 1 whose repeat hadn't ended.", "products_less_reactants": {"enthalpy_at_298_K_kJ_per_mol": {"ωB97M-V": -128.1, "PBE0-D3(BJ)": -121.1, "r²SCAN-D4": -135.5, "ωB97M(2)": -127.7, "CCSD(T)": -130.4}, "agreement": "The 5 values agree on its sign. They span 14 kJ/mol, or 11% of ωB97M-V's.", "its_parts_kJ_per_mol": {"ωB97M-V electronic energy": -120.1, "spin–orbit shift": 0.0, "PBE0-D3(BJ) zero-point energy": -8.5, "heating to 298 K": 0.5}, "PBE0-D3(BJ)_entropy_at_298_K_J_per_mol_K": -13, "ωB97M-V_Gibbs_energy_at_1_bar_kJ_per_mol": {"298 K": -124, "500 K": -122, "700 K": -122}, "D3(BJ)_dispersion's_part_of_PBE0's_value_kJ_per_mol": -1.0}, "barrier": {"path": "One step, in the reactant's spin, in which one molecule of the co-reactant binds to the centre, and passes a hydrogen to the leaving ligand's donor atom. No other mechanism was searched, and one may be faster. Any complex of the two reactants isn't calculated here. Where a Lewis acid meets a base such as NH3 or H2O, the barrier from their complex can be higher by 100 kJ/mol or more.", "search": "It's the lowest found in 16 tries with the learned potential OrbMol-v2, refined in PBE0-D3(BJ). It was followed downhill to both sides in PBE0-D3(BJ) too.", "check_against_measurements": "This kind of step is unchecked, as the check had no such case. A check on 9 measured activation energies (of β-hydride elimination from alkyls of B, Al and Ga, and of the decay of SiH4, Si2H6 and GeH4) missed its marks, as only 5 gave a saddle in PBE0. With ωB97M-V added for such saddles, 9 of the same cases give one, and ωB97M-V is off by a mean of 10 kJ/mol (6.3%), and most on Si2H6, whose saddle lies under its products. Its changes between like molecules are 83% off, and too few are clear for a verdict.", "notes": ["The saddle lies below the separate reactants, which first bind to each other."], "from_the_separate_reactants_to_the_saddle_without_tunnelling": {"enthalpy_at_298_K_kJ_per_mol": {"ωB97M-V": -22.5, "PBE0-D3(BJ)": -32.6, "r²SCAN-D4": -45.4, "ωB97M(2)": -19.0, "CCSD(T)": -19.3}, "agreement": "The 5 values agree on its sign. They span 26 kJ/mol, or 117% of ωB97M-V's.", "its_parts_kJ_per_mol": {"ωB97M-V electronic energy": -18.9, "spin–orbit shift": 0.0, "PBE0-D3(BJ) zero-point energy": 3.9, "heating to 298 K": -7.6}, "PBE0-D3(BJ)_entropy_at_298_K_J_per_mol_K": -130, "ωB97M-V_Gibbs_energy_at_1_bar_kJ_per_mol": {"298 K": 16, "500 K": 43, "700 K": 69}, "D3(BJ)_dispersion's_part_of_PBE0's_value_kJ_per_mol": -3.6}, "saddle_in_PBE0-D3(BJ)": {"imaginary_wavenumber_cm⁻¹": 1252, "breaking": [{"bond": "O–H", "length_Å": 1.229, "order": 0.39}, {"bond": "Al–H", "length_Å": 1.771, "order": 0.42}], "forming": [{"bond": "H–H", "length_Å": 1.064, "order": 0.36}, {"bond": "Al–O", "length_Å": 1.872, "order": 0.44}], "moving_hydrogen's_intrinsic_charge_e": 0.28, "centre's_intrinsic_charge_e": 0.85, "atoms_Å": "Al 0.000 0.000 0.000; H 0.249 1.313 -1.163; H 0.987 0.139 1.222; H -1.542 -0.336 0.116; O 0.787 -0.782 -1.507; H 0.567 0.419 -1.645; H 0.262 -1.328 -2.096"}}, "rates": {"method": "Transition-state theory for this one path, with no tunnelling or recrossing, for a free precursor molecule in 100 Pa of the co-reactant. It's capped where the step or its reverse would outrun the collisions of hard spheres 5 Å across. Where the two bind by over about 90 kJ/mol, most of the precursor can be held as their complex, and reacts more slowly than this. It's the forward rate alone, in the high-pressure limit, so a small molecule at a reactor's pressure can be far slower, and a surface far faster. The rates aren't checked against measurements, and an error of 10 kJ/mol changes one 8-fold at 300 °C. The methods share their entropies, whose error can be tenfold too, and isn't in the spread.", "200 °C": {"log10_of_the_rate_per_s": {"ωB97M-V": 5.7, "PBE0-D3(BJ)": 6.8, "r²SCAN-D4": 7.1, "ωB97M(2)": 5.3, "CCSD(T)": 5.3}, "spread_across_methods_in_powers_of_ten": 1.8, "at the cap that the reactants' meeting sets": ["r²SCAN-D4"], "in_ωB97M-V": {"set_by": "the saddle", "ΔH_kJ_per_mol": -23, "log10_of_the_prefactor_of_exp(−ΔH/RT)_per_s": 3.1}}, "300 °C": {"log10_of_the_rate_per_s": {"ωB97M-V": 5.3, "PBE0-D3(BJ)": 6.2, "r²SCAN-D4": 7.0, "ωB97M(2)": 5.0, "CCSD(T)": 5.0}, "spread_across_methods_in_powers_of_ten": 2.0, "at the cap that the reactants' meeting sets": ["r²SCAN-D4"], "in_ωB97M-V": {"set_by": "the saddle", "ΔH_kJ_per_mol": -23, "log10_of_the_prefactor_of_exp(−ΔH/RT)_per_s": 3.2}}, "400 °C": {"log10_of_the_rate_per_s": {"ωB97M-V": 5.1, "PBE0-D3(BJ)": 5.8, "r²SCAN-D4": 6.8, "ωB97M(2)": 4.8, "CCSD(T)": 4.8}, "spread_across_methods_in_powers_of_ten": 2.0, "in_ωB97M-V": {"set_by": "the saddle", "ΔH_kJ_per_mol": -23, "log10_of_the_prefactor_of_exp(−ΔH/RT)_per_s": 3.3}}}, "species": [{"species": "AlH3", "name": "aluminium trihydride", "formula": "H3Al", "spin": "singlet", "starts_relaxed": {"by the learned potential": 16, "by DFT, until clearly higher": 3}, "in_PBE0-D3(BJ)": {"bonds_to_the_centre": [{"ligand": "H", "count": 3, "distances_Å": {"Al–H": 1.584}, "bond_order": 0.93, "relaxed_force_constant_N_per_m": 212, "ligand's_intrinsic_charge_e": -0.23}], "angles_degrees": {"H–Al–H": [120]}, "centre's_charge_e": {"intrinsic": 0.7, "Bader": 2.22}, "dipole_moment_D": 0.0, "highest_filled_level_eV": -8.57, "orbital_gap_eV": 6.8, "zero_point_energy_kJ_per_mol": 48.1, "entropy_at_298_K_J_per_mol_K": 208, "strongest_harmonic_infrared_bands_[cm⁻¹,km/mol]": [[702, 324], [785, 414], [1927, 516]], "atoms_Å": "Al 0.000 0.000 0.000; H 0.311 0.949 -1.230; H 1.128 -0.303 1.071; H -1.438 -0.645 0.160"}}, {"species": "H2O", "name": "water", "formula": "H2O", "smiles": "O", "spin": "singlet"}, {"species": "AlH2(OH)", "name": "dihydrido(hydroxo)aluminium", "formula": "H3AlO", "spin": "singlet", "starts_relaxed": {"by the learned potential": 24, "by DFT, until clearly higher": 3}, "in_PBE0-D3(BJ)": {"bonds_to_the_centre": [{"ligand": "H", "count": 2, "distances_Å": {"Al–H": 1.575}, "bond_order": 0.91, "relaxed_force_constant_N_per_m": 219, "ligand's_intrinsic_charge_e": -0.24}, {"ligand": "OH", "count": 1, "distances_Å": {"Al–O": 1.696}, "bond_order": 0.84, "relaxed_force_constant_N_per_m": 401, "ligand's_intrinsic_charge_e": -0.5}], "angles_degrees": {"H–Al–H": [124], "H–Al–O": [116, 120]}, "centre's_charge_e": {"intrinsic": 1.0, "Bader": 2.31}, "dipole_moment_D": 1.2, "highest_filled_level_eV": -8.39, "orbital_gap_eV": 7.33, "zero_point_energy_kJ_per_mol": 69.9, "entropy_at_298_K_J_per_mol_K": 253, "strongest_harmonic_infrared_bands_[cm⁻¹,km/mol]": [[617, 228], [670, 222], [860, 157], [1924, 157], [1959, 173]], "atoms_Å": "Al 0.000 0.000 0.000; H 0.223 0.383 -1.511; H 0.161 1.005 1.212; O -0.442 -1.611 0.293; H -0.605 -1.967 1.163"}}, {"species": "H2", "name": "hydrogen", "formula": "H2", "smiles": "[H][H]", "spin": "singlet"}], "run_times": ["search over shapes, conformers and spins, with the learned potential OrbMol-v2, 4 runs (2 to 5 atoms): 10 to 26 s each on 4 vCPUs (AMD EPYC, Intel Xeon).", "PBE0-D3(BJ) relaxations and vibrations, in the DFT code, 4 runs (2 to 5 atoms): 3 to 55 s each on 4 vCPUs (AMD EPYC).", "single points in four functionals, with PBE0's charges and bond orders, in the DFT code, 5 runs (2 to 7 atoms): 10 to 41 s each on 4 vCPUs (AMD EPYC).", "CCSD(T) in a triple-zeta basis, and MP2 in a quadruple-zeta one, in the DFT code, 5 runs (2 to 7 atoms): 3 to 16 s each on 4 vCPUs (AMD EPYC).", "search for the saddle point, with the learned potential OrbMol-v2 (7 atoms): 50 s on 4 vCPUs (Intel Xeon).", "PBE0-D3(BJ) saddle search and vibrations, in the DFT code (7 atoms): 84 s on 4 vCPUs (AMD EPYC)."]}